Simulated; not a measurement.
{"formula": "Ca2RhPd3As4", "space_group": "P-4m2", "property": "plasma frequency and Fermi velocity", "method": {"name": "r²SCAN", "program": "The DFT code and BoltzTraP2 26.3.1", "known_error": "In our tests on 28 metals, its plasma frequencies missed the measured ones by 13% in the median and were mostly too high, most of all in the magnets Fe and FeSn, at 1.7 and 2.6 times the measured."}, "notes": ["BoltzTraP2 interpolated the bands from 680 irreducible k-points. The sums over the Fermi surface are at 300 K, without spin–orbit coupling. The plasma frequency is Drude's, unscreened. All electrons are taken to have one mean free path λ, which isn't calculated. Correlations that make electrons heavier are left out."], "values": {"plasma_frequency_eV": 3.81, "rms_fermi_velocity_1e5_m_per_s": 4.26, "resistivity_times_mean_free_path_1e-16_ohm_m2": 16.8, "lowest_plasma_frequency_eV": 3.13, "highest_plasma_frequency_eV": 4.11, "resistivity_times_mean_free_path_along_best_axis_1e-16_ohm_m2": 13.7, "resistivity_times_mean_free_path_along_worst_axis_1e-16_ohm_m2": 30.5}, "structure": {"cell": {"a": 4.289, "c": 10.223}, "sites": [["Ca", "2g", 0, 0.5, 0.2499], ["Rh", "1a", 0, 0, 0], ["Pd", "1b", 0.5, 0.5, 0], ["Pd", "2g", 0, 0.5, 0.6331], ["As", "1c", 0.5, 0.5, 0.5], ["As", "1d", 0, 0, 0.5], ["As", "2g", 0, 0.5, 0.8709]], "relaxed_in": "r²SCAN", "starting_structure": "a calculated one from the Alexandria database"}, "ground_state": {"method": "r²SCAN", "program": "dft", "energy_above_hull_meV_per_atom": 82, "magnetic_order": "none"}, "notes_on_the_results": {"notes": ["The plasma frequency is 4.11 eV in the ab plane and 3.13 along c, with a root mean square of 3.81. On their own k-mesh, these sums have 0.58 states per eV and atom at the Fermi level.", "The resistivity times λ is 13.7 × 10⁻¹⁶ Ω m² in the ab plane and 30.5 along c, with a harmonic mean of 16.8."]}, "run_times": {"this_property": ["r²SCAN single point with band energies (10 atoms, 256 k-points, bands at 50 k-points): 28 s on 4 vCPUs (AMD EPYC).", "r²SCAN single point with band energies, 6 runs (10 atoms, 256 k-points): from 18 s (bands at 126 k-points) to 37 s (bands at 320 k-points) on 16 vCPUs, summing to 3.0 min.", "BoltzTraP2, band interpolation and Boltzmann transport, 4 runs (10 atoms, 6 bands): from 5 s (50 irreducible k-points) to 8 s (680 irreducible k-points) on 4 vCPUs (AMD EPYC), summing to 24 s.", "Together these used 51 vCPU-minutes."]}}